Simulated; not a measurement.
{"formula": "Sr3Cu9Si2", "space_group": "Immm", "property": "plasma frequency and Fermi velocity", "method": {"name": "r²SCAN", "program": "The DFT code and BoltzTraP2 26.3.1", "known_error": "In our tests on 28 metals, its plasma frequencies missed the measured ones by 13% in the median and were mostly too high, most of all in the magnets Fe and FeSn, at 1.7 and 2.6 times the measured."}, "notes": ["BoltzTraP2 interpolated the bands from 2392 irreducible k-points. The sums over the Fermi surface are at 300 K, without spin–orbit coupling. The plasma frequency is Drude's, unscreened. All electrons are taken to have one mean free path λ, which isn't calculated. Correlations that make electrons heavier are left out."], "values": {"plasma_frequency_eV": 4.21, "rms_fermi_velocity_1e5_m_per_s": 5.99, "resistivity_times_mean_free_path_1e-16_ohm_m2": 17.6, "lowest_plasma_frequency_eV": 2.42, "highest_plasma_frequency_eV": 4.95, "resistivity_times_mean_free_path_along_best_axis_1e-16_ohm_m2": 13.0, "resistivity_times_mean_free_path_along_worst_axis_1e-16_ohm_m2": 42.3}, "structure": {"cell": {"a": 4.144, "b": 10.191, "c": 12.073}, "sites": [["Sr", "2a", 0, 0, 0], ["Sr", "4i", 0, 0, 0.3059], ["Cu", "2d", 0.5, 0, 0.5], ["Cu", "8l", 0, 0.2878, 0.1024], ["Cu", "8l", 0, 0.291, 0.3069], ["Si", "4h", 0, 0.2387, 0.5]], "relaxed_in": "r²SCAN", "starting_structure": "a calculated one from the Alexandria database"}, "ground_state": {"method": "r²SCAN", "program": "dft", "energy_above_hull_meV_per_atom": 86, "magnetic_order": "none"}, "notes_on_the_results": {"notes": ["The plasma frequency is 4.95 eV along c, 4.78 along a and 2.42 along b, with a root mean square of 4.21. On their own k-mesh, these sums have 0.34 states per eV and atom at the Fermi level.", "The resistivity times λ is 13.0 × 10⁻¹⁶ Ω m² along a, 14.2 along c and 42.3 along b, with a harmonic mean of 17.6."]}, "run_times": {"this_property": ["r²SCAN single point with band energies, 13 runs (14 atoms, 192 k-points): from 24 s (bands at 60 k-points) to 1.8 min (bands at 320 k-points) on 16 vCPUs (Intel Xeon), summing to 11 min.", "BoltzTraP2, band interpolation and Boltzmann transport, 5 runs (14 atoms, 7 bands): from 4 s (60 irreducible k-points) to 34 s (2,392 irreducible k-points) on 4 vCPUs (AMD EPYC), summing to 56 s.", "Together these used 3.1 vCPU-hours."]}}